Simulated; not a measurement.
{"formula": "Li3MnRuO6", "space_group": "C2", "property": "orbital make-up of the electronic states", "method": {"name": "r²SCAN+U (U = 1.7 eV on Mn), with Löwdin's projections of the states", "program": "our DFT code", "known_error": "In our tests on eleven compounds of Cr to Ni, VASP's U, which acts on other orbitals than our DFT code's, gave the d states 1 to 9 points more of the valence edge, in one made the lowest empty state another band's, and moved the d states' centre up by up to 0.4 eV and the anion's p down by up to 0.6 in the five where those were compared, while another choice of orbitals often changes a share by 10 to 60% of itself."}, "notes": ["Our DFT code projects the states on free atoms' orbitals, made orthogonal by Löwdin's method, and our own script averages over energy, so counts and shares are approximate.", "A shell's centre is the mean energy of the middle 80% of its filled states, over all its element's atoms, and its marks are the means around their 10% and 90% points. Its count includes its share of the bonds, so a formally empty shell has one too.", "What a shell has below the lowest energy that is counted, as in the 2s bands of N, O and F, is left out, so its count can be short.", "Energies are from the valence-band top, and states are counted down to −12 eV. A shell may have gaps between its marks, so its centre is a mean and needn't be a level. Weight in a distant band can pull a mark far out, and the centre too.", "The U lowers the filled states of the shell that it acts on and raises the empty ones, so these figures depend on its size.", "The shares of the highest filled and the lowest empty state are means over any states that are degenerate with them. Those within 0.3 eV can differ, since a flatter band nearby can outweigh that state.", "The rest of the states lies in shells that aren't named, such as most elements' outer s, or in no orbital, as between the atoms. Most metals' empty p shells aren't projected on, so their neighbours' counts and shares take in part of that weight.", "The remaining notes are on the crystal's structure and ground state.", "r²SCAN+U can choose the wrong magnetic order, or give one to a crystal that really has none."], "caution": "The crystal's structure or ground state is in some doubt; see the notes after the results.", "structure": {"cell": {"a": 4.948, "b": 8.813, "c": 5.028, "beta": 107.29}, "sites": [["Li", "2a", 0, 0, 0], ["Li", "2a", 0, 0.3191, 0], ["Li", "2b", 0, 0.1532, 0.5], ["Mn", "2b", 0, 0.4895, 0.5], ["Ru", "2b", 0, 0.8162, 0.5], ["O", "4c", 0.2227, 0.6499, 0.7147], ["O", "4c", 0.2376, 0.3402, 0.7218], ["O", "4c", 0.2519, 0.4707, 0.279]], "relaxed_in": "r²SCAN+U (U = 1.7 eV on Mn)", "starting_structure": "a calculated one from the Open Quantum Materials Database"}, "values": {"filled_shells": {"Mn 3d": {"electrons_per_atom": 4.8, "centre_eV": -4.23, "lower_mark_eV": -6.1, "upper_mark_eV": -1.5}, "Ru 4d": {"electrons_per_atom": 5.6, "centre_eV": -4.23, "lower_mark_eV": -6.3, "upper_mark_eV": -0.4}, "O 2p": {"electrons_per_atom": 5.0, "centre_eV": -3.08, "lower_mark_eV": -5.8, "upper_mark_eV": -1.0}}, "shares_within_0.3_eV_of_the_valence_band_top_percent": {"O 2p": 60, "Ru 4d": 36, "Mn 3d": 2, "the rest": 2}, "shares_within_0.3_eV_of_the_conduction_band_bottom_percent": {"Ru 4d": 58, "O 2p": 32, "Mn 3d": 7, "the rest": 4}, "shares_of_the_highest_filled_state_percent": {"O 2p": 64, "Ru 4d": 33, "Mn 3d": 1, "the rest": 2}, "shares_of_the_lowest_empty_state_percent": {"Ru 4d": 58, "O 2p": 28, "Mn 3d": 9, "the rest": 6}}, "ground_state": {"method": "r²SCAN+U", "program": "our DFT code", "energy_above_hull_meV_per_atom": 35, "magnetic_order": "ferrimagnetic"}, "notes_on_the_results": {"notes": ["The remaining notes are on the crystal's structure and ground state.", "The crystal has moments on Ru, which has no U, and in our tests on such compounds the gap in r²SCAN+U was typically a third of HSE06's.", "The ground state leaves out spin–orbit coupling, which is strong on Ru, and can change or remove the moments, and with them the order and any gap."]}, "run_times": {"this_property": ["Our DFT code, r²SCAN+U single point with density of states (11 atoms, 180 k-points, 2,028-point k-mesh for the density of states, spin-polarised): 64 s on 16 vCPUs (Intel Xeon)."]}}